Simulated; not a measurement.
{"formula": "C23H32O6", "space_group": "P1", "property": "spin–orbit splittings at the band edges", "method": {"name": "r²SCAN with spin–orbit coupling", "program": "dft", "known_error": "In our tests on 11 semiconductors with no atom heavier than tellurium, r²SCAN's split-off energies were typically 5% under the measured ones (in Carrier and Wei, arXiv:cond-mat/0403409), while its gaps are usually too narrow, and its spin splittings have had only one test against measurement (Sakano et al., arXiv:1205.3005)."}, "notes": ["The bands, and so the gap, were made self-consistent with spin–orbit coupling, with no atom moved.", "Coordinates of k are in the reciprocal axes of the conventional cell.", "The remaining notes are on the crystal's structure and ground state.", "In a crystal of molecules, the gap in r²SCAN+rVV10 was typically 35 to 45% narrower than by G₀W₀ in our tests."], "structure": {"cell": {"a": 7.258, "b": 7.553, "c": 10.06, "alpha": 100.6, "beta": 95.13, "gamma": 115.29}, "sites": [["C", "1a", 0, 0, 0], ["C", "1a", 0.0021, 0.8722, 0.7427], ["C", "1a", 0.0106, 0.413, 0.5366], ["C", "1a", 0.044, 0.0517, 0.8614], ["C", "1a", 0.0709, 0.3093, 0.6106], ["C", "1a", 0.0823, 0.8424, 0.184], ["C", "1a", 0.1275, 0.8993, 0.048], ["C", "1a", 0.1924, 0.5785, 0.5148], ["C", "1a", 0.3029, 0.4102, 0.642], ["C", "1a", 0.4363, 0.5527, 0.2249], ["C", "1a", 0.4901, 0.6594, 0.1097], ["C", "1a", 0.5722, 0.4542, 0.2504], ["C", "1a", 0.6405, 0.9675, 0.9437], ["C", "1a", 0.6784, 0.0109, 0.805], ["C", "1a", 0.7192, 0.8147, 0.1347], ["C", "1a", 0.7625, 1.0024, 0.2483], ["C", "1a", 0.7688, 0.8696, 0.9955], ["C", "1a", 0.7821, 0.5529, 0.2262], ["C", "1a", 0.8561, 0.725, 0.182], ["C", "1a", 0.9096, 0.1454, 0.8043], ["C", "1a", 0.9313, 0.1225, 0.6484], ["C", "1a", 0.9748, 0.3618, 0.8831], ["C", "1a", 0.9949, 0.9497, 0.6127], ["H", "1a", 0.0507, 0.1455, 0.0744], ["H", "1a", 0.0919, 0.7622, 0.9693], ["H", "1a", 0.1382, 0.458, 0.8861], ["H", "1a", 0.1465, 0.0053, 0.5832], ["H", "1a", 0.1235, 0.8235, 0.7533], ["H", "1a", 0.1421, 0.9827, 0.2656], ["H", "1a", 0.1642, 0.7592, 0.2132], ["H", "1a", 0.2926, 1.0008, 0.0606], ["H", "1a", 0.3427, 0.1383, 0.8484], ["H", "1a", 0.274, 0.4389, 0.2038], ["H", "1a", 0.3665, 0.4696, 0.7523], ["H", "1a", 0.3691, 0.3115, 0.5993], ["H", "1a", 0.3921, 0.7335, 0.0958], ["H", "1a", 0.3866, 0.9509, 0.463], ["H", "1a", 0.4583, 0.6593, 0.3222], ["H", "1a", 0.4547, 0.5446, 0.0143], ["H", "1a", 0.4948, 0.1578, 0.4204], ["H", "1a", 0.4746, 0.8691, 0.9321], ["H", "1a", 0.5448, 0.1094, 0.6736], ["H", "1a", 0.6269, 0.8673, 0.7288], ["H", "1a", 0.6564, 0.0649, 0.2247], ["H", "1a", 0.6749, 0.1087, 0.0176], ["H", "1a", 0.7416, 0.9638, 0.3471], ["H", "1a", 0.7216, 0.7238, 0.9217], ["H", "1a", 0.7787, 0.0769, 0.5881], ["H", "1a", 0.8552, 0.7424, 0.7408], ["H", "1a", 0.9209, 0.1214, 0.2624], ["H", "1a", 0.8868, 0.83, 0.5247], ["H", "1a", 0.8821, 0.4228, 0.8348], ["H", "1a", 0.854, 0.3802, 0.4945], ["H", "1a", 0.8871, 0.4942, 0.2583], ["H", "1a", 0.9514, 0.3702, 0.9895], ["O", "1a", 0.2044, 0.7044, 0.4512], ["O", "1a", 0.2558, 0.2003, 0.8802], ["O", "1a", 0.3651, 0.5761, 0.5767], ["O", "1a", 0.4861, 0.0935, 0.4966], ["O", "1a", 0.5498, 0.1016, 0.7697], ["O", "1a", 0.5108, 0.3034, 0.2978]], "relaxed_in": "r²SCAN+rVV10", "starting_structure": "a measured one from the Crystallography Open Database"}, "values": {"r²SCAN_gap_without_the_coupling_eV": 3.53, "r²SCAN_gap_with_the_coupling_eV": 3.53, "valence_top_at": "near k = (0.25, −0.33, 0.42)", "conduction_bottom_at": "zone-boundary point k = (0.5, −0.5, 0.5)", "valence_spin_splitting_meV": 2, "conduction_spin_splitting_meV": 0, "conduction_spin_splitting_coefficient_α_eV_Å": "under 0.05"}, "ground_state": {"method": "r²SCAN+rVV10", "program": "dft", "energy_above_hull_meV_per_atom": 134, "magnetic_order": "none"}, "notes_on_the_results": {"notes": ["Without the coupling, neither edge is a threefold level that lies clear of the other bands, so no split-off energy is given.", "Spins at the valence edge: the band's two branches lie 1.7 meV apart. The edge is a valley away from the k-points at which time reversal makes them meet, so it has no linear coefficient.", "Spins at the conduction edge: the band's two branches lie within 1 meV of each other. Near the zone-boundary point k = (0.5, −0.5, 0.5) they have no splitting that is linear in k, or one with a coefficient under 0.05 eV Å.", "The remaining notes are on the crystal's structure and ground state.", "Its volume ends 7% smaller than in the measured structure from which it began. The calculation leaves out thermal and zero-point expansion."]}, "run_times": {"this_property": ["r²SCAN single point, 2 runs (61 atoms): 15 s (24 k-points) and 45 s (100 k-points) on 16 vCPUs (Intel Xeon).", "r²SCAN single point with band energies, 2 runs (61 atoms, 24 k-points): 36 s (bands at 38 k-points) and 60 s (bands at 106 k-points) on 16 vCPUs (Intel Xeon).", "r²SCAN+SOC single point with band energies (61 atoms, 24 k-points, with a search for the band edges over many further k-points): 6.6 min on 16 vCPUs (Intel Xeon).", "Together these used 2.5 vCPU-hours."]}}